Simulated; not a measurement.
{"series": "Fluorite oxides with 4 Y on cation sites and 4 F on anion sites, in a cell of 32 formula units, stress-free", "what_changes": "the host", "about": "These values are gathered from the members' own records, and the series may have further members that aren't given here. A pair of members is compared in the methods that have both. The methods disagree on it if two put it in opposite orders, each by more than any stated margin, and it's otherwise too close to tell if one is within that margin. Signs are counted likewise. A percentage is null where the mean size is within the margin. Agreement between methods doesn't show that they're right.", "quantities": [{"quantity": "the monoclinic (P2₁/c) phase's energy over the polar phase's, in meV per formula unit"}, {"quantity": "the tetragonal (P4₂/nmc) phase's energy over the polar phase's, in meV per formula unit"}, {"quantity": "the polar phase's gap, in eV", "methods_and_checks": ["DFT, from structures that the learned potential PET-MAD proposed. Each semilocal functional has its own relaxations, and any other method is a single point on those of r²SCAN+rVV10. The gap counts a defect's level. The nearest checks against measurements follow. The HSE06 gap, against a film of Hf0.5Zr0.5O2: 6% too high on 1 value (mark 10%). This met our marks."], "members": [{"member": "Hf0.5Zr0.5O2", "r²SCAN+rVV10": 4.59, "r²SCAN": 4.59, "PBEsol": 4.05, "LDA": 4.06, "HSE06": 5.72}, {"member": "HfO2", "r²SCAN+rVV10": 4.9, "r²SCAN": 4.91, "PBEsol": 4.32, "LDA": 4.31, "HSE06": 6.07}, {"member": "ZrO2", "r²SCAN+rVV10": 4.4, "r²SCAN": 4.4, "PBEsol": 3.87, "LDA": 3.89, "HSE06": 5.52}], "agreement": {"margin": 0.03, "all methods": {"on_each_member's_sign": {"agree": 3, "disagree": 0}, "on_each_pair's_order": {"agree": 3, "disagree": 0}}, "r²SCAN against r²SCAN+rVV10": {"on_each_member's_sign": {"agree": 3, "disagree": 0}, "on_each_pair's_order": {"agree": 3, "disagree": 0}, "mean_difference": 0.00333, "mean_absolute_difference_as_percent_of_the_mean_size": 0.1, "mean_absolute_difference_in_changes_between_members_as_percent_of_their_mean_size": 2.0}, "PBEsol against r²SCAN+rVV10": {"on_each_member's_sign": {"agree": 3, "disagree": 0}, "on_each_pair's_order": {"agree": 3, "disagree": 0}, "mean_difference": -0.55, "mean_absolute_difference_as_percent_of_the_mean_size": 11.9, "mean_absolute_difference_in_changes_between_members_as_percent_of_their_mean_size": 10.0}, "LDA against r²SCAN+rVV10": {"on_each_member's_sign": {"agree": 3, "disagree": 0}, "on_each_pair's_order": {"agree": 3, "disagree": 0}, "mean_difference": -0.543, "mean_absolute_difference_as_percent_of_the_mean_size": 11.7, "mean_absolute_difference_in_changes_between_members_as_percent_of_their_mean_size": 16.0}, "HSE06 against r²SCAN+rVV10": {"on_each_member's_sign": {"agree": 3, "disagree": 0}, "on_each_pair's_order": {"agree": 3, "disagree": 0}, "mean_difference": 1.14, "mean_absolute_difference_as_percent_of_the_mean_size": 24.6, "mean_absolute_difference_in_changes_between_members_as_percent_of_their_mean_size": 10.0}}}, {"quantity": "the barrier to uniform reversal by the tetragonal structure, in meV per formula unit"}, {"quantity": "the barrier to uniform reversal across the cation planes, in meV per formula unit"}, {"quantity": "the barrier on the lowest free path found, in meV per formula unit"}, {"quantity": "the polarisation that reverses by the tetragonal structure, in μC/cm²", "methods_and_checks": ["DFT, from structures that the learned potential PET-MAD proposed. Each semilocal functional has its own relaxations, and any other method is a single point on those of r²SCAN+rVV10. The nearest checks against measurements follow, for r²SCAN+rVV10. The polarisation by the tetragonal route, against spontaneous ones inferred from Y-doped HfO2 films: 12% off on 3 values (mark 20%). This met our marks. That polarisation, against √3 times the remanent one of (111) HfO2 films with Ce, Y or Zr: 2.1 times as large on 5 values (mark 20%); the changes are 46% off; 2 of 2 go the right way. This missed our marks. A remanent value counts only the part of a film that is polar and switches."], "members": [{"member": "Hf0.5Zr0.5O2", "r²SCAN+rVV10": 46.8, "r²SCAN": 45.3, "PBEsol": 47.4, "LDA": 49.0}, {"member": "HfO2", "r²SCAN+rVV10": 47.9, "r²SCAN": 46.5, "PBEsol": 48.2, "LDA": 50.2}, {"member": "ZrO2", "r²SCAN+rVV10": 47.2, "r²SCAN": 45.5, "PBEsol": 47.7, "LDA": 49.2}], "agreement": {"margin": 0.3, "all methods": {"on_each_member's_sign": {"agree": 3, "disagree": 0}, "on_each_pair's_order": {"agree": 2, "disagree": 0, "too_close_to_tell": 1}}, "r²SCAN against r²SCAN+rVV10": {"on_each_member's_sign": {"agree": 3, "disagree": 0}, "on_each_pair's_order": {"agree": 2, "disagree": 0, "too_close_to_tell": 1}, "mean_difference": -1.53, "mean_absolute_difference_as_percent_of_the_mean_size": 3.2, "mean_absolute_difference_in_changes_between_members_as_percent_of_their_mean_size": 27.3}, "PBEsol against r²SCAN+rVV10": {"on_each_member's_sign": {"agree": 3, "disagree": 0}, "on_each_pair's_order": {"agree": 2, "disagree": 0, "too_close_to_tell": 1}, "mean_difference": 0.467, "mean_absolute_difference_as_percent_of_the_mean_size": 1.0, "mean_absolute_difference_in_changes_between_members_as_percent_of_their_mean_size": 27.3}, "LDA against r²SCAN+rVV10": {"on_each_member's_sign": {"agree": 3, "disagree": 0}, "on_each_pair's_order": {"agree": 2, "disagree": 0, "too_close_to_tell": 1}, "mean_difference": 2.17, "mean_absolute_difference_as_percent_of_the_mean_size": 4.6, "mean_absolute_difference_in_changes_between_members_as_percent_of_their_mean_size": 27.3}}}, {"quantity": "the polarisation that reverses across the cation planes, in μC/cm²", "methods_and_checks": ["DFT, from structures that the learned potential PET-MAD proposed. Each semilocal functional has its own relaxations, and any other method is a single point on those of r²SCAN+rVV10. The nearest checks against measurements follow, for r²SCAN+rVV10. The polarisation by the tetragonal route, against spontaneous ones inferred from Y-doped HfO2 films: 12% off on 3 values (mark 20%). This met our marks. That polarisation, against √3 times the remanent one of (111) HfO2 films with Ce, Y or Zr: 2.1 times as large on 5 values (mark 20%); the changes are 46% off; 2 of 2 go the right way. This missed our marks. A remanent value counts only the part of a film that is polar and switches."], "members": [{"member": "Hf0.5Zr0.5O2", "r²SCAN+rVV10": 64.1, "r²SCAN": 65.1, "PBEsol": 63.9, "LDA": 64.1}, {"member": "HfO2", "r²SCAN+rVV10": 63.7, "r²SCAN": 64.5, "PBEsol": 63.5, "LDA": 63.6}, {"member": "ZrO2", "r²SCAN+rVV10": 63.2, "r²SCAN": 64.2, "PBEsol": 63.1, "LDA": 63.4}], "agreement": {"margin": 0.3, "all methods": {"on_each_member's_sign": {"agree": 3, "disagree": 0}, "on_each_pair's_order": {"agree": 2, "disagree": 0, "too_close_to_tell": 1}}, "r²SCAN against r²SCAN+rVV10": {"on_each_member's_sign": {"agree": 3, "disagree": 0}, "on_each_pair's_order": {"agree": 2, "disagree": 0, "too_close_to_tell": 1}, "mean_difference": 0.933, "mean_absolute_difference_as_percent_of_the_mean_size": 1.5, "mean_absolute_difference_in_changes_between_members_as_percent_of_their_mean_size": 22.2}, "PBEsol against r²SCAN+rVV10": {"on_each_member's_sign": {"agree": 3, "disagree": 0}, "on_each_pair's_order": {"agree": 3, "disagree": 0}, "mean_difference": -0.167, "mean_absolute_difference_as_percent_of_the_mean_size": 0.3, "mean_absolute_difference_in_changes_between_members_as_percent_of_their_mean_size": 11.1}, "LDA against r²SCAN+rVV10": {"on_each_member's_sign": {"agree": 3, "disagree": 0}, "on_each_pair's_order": {"agree": 2, "disagree": 0, "too_close_to_tell": 1}, "mean_difference": 0.0333, "mean_absolute_difference_as_percent_of_the_mean_size": 0.2, "mean_absolute_difference_in_changes_between_members_as_percent_of_their_mean_size": 33.3}}}]}